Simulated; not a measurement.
{"property": "binding energies and charge levels of a defect pair", "host": "wurtzite ZnO", "formula": "ZnO", "space_group": "P6_3mc", "defect": "N on a site of O next to Na on a site of Zn", "symbol": "N_O–Na_Zn", "method": "The defects' values and the gaps are calculated by DFT, and not measured. The main ones are the hybrid HSE06's, with PBE0's and r²SCAN's beside them where those were obtained. The program is the DFT code, a plane-wave PAW code, at 420 eV, with one mean-value k-point in each supercell. In every functional the cell is held at r²SCAN's lattice, and the host's sites and the distances between them are r²SCAN's. At each charge r²SCAN relaxed many starts in the small cell (sites, bonds made or broken, spins and random moves), and the best of those in the main cell. HSE06 then relaxed the best few at the charges that might be stable, with further starts where a carrier might settle on one atom. PBE0, whose gap is wider, relaxed HSE06's lowest states again. Charged cells have Kumagai and Oba's correction (Phys. Rev. B 89, 195205), by our own code, with the static permittivity. Band edges are the perfect crystal's in the same functional, a hybrid's from a coarse mesh plus r²SCAN's change to a fine one, and they aren't shifted to the measured gap. As a check of the size, r²SCAN's lowest structures were relaxed again in the large cell. There is no spin–orbit coupling, dispersion term or vibrational energy. Each run's spin is collinear and fixed. Open shells with no net spin were tried only on dangling bonds in a covalent crystal, or where some moments had turned over by themselves. Holes on separate anions were mostly tried only with parallel spins, so their net spin is undecided.", "known_error": "Against 60 measured levels of pairs, most of them in Si and none a deep one in an oxide, this method's HSE06 missed by 0.09 eV on average and by at most 0.42, so close levels or spins may be in the wrong order, and 14 of the 60 came out metastable or at or beyond a band's edge. Against 18 measured binding energies HSE06 missed by 0.21 eV on average and by at most 0.74, nearly always binding too strongly. Other functionals' values weren't checked against measurements. Levels in wide-gap oxides and nitrides are probably less sure, since they move with the share of exact exchange. The large cell moved about 95% of r²SCAN's levels and bindings by 0.09 eV or less, though it tends to move a layered host's further. Searching 61 defects again, with three times the random moves, found a lower state in HSE06 for 5 of them, by 0.2 to 0.5 eV, and at 7 of 183 stable charges.", "definitions": "The two parts are nearest neighbours of their kinds of site, and an interstitial lies beside its partner or on an atom beside it. A binding energy is the separate parts' energy less the pair's, so it's positive where they attract. At a fixed charge the parts share it in the cheapest way that their counted states allow, which may leave a hole (h⁺) or an electron (e⁻) to the crystal. At a given Fermi level each has its own stable charge, and electrons come and go at that level. A neutral defect is the lowest of its neutral state and its charged ones with their carriers given to the crystal, at the band's edge or self-trapped. Each charge has the lowest sites, shape and spin that were found for it, so a level may join states on unlike sites. Levels are thermodynamic. Stable charges, structures and unlabelled values are HSE06's. A level at or just beyond an edge is of a localised state, and may lie inside the real gap, above all where HSE06's is too narrow. Another functional's values are for the same charges, from its own valence band, and may lie outside its own gap. They're left out where no such state was obtained in it, or its lowest isn't counted. A state isn't counted if a carrier has over 30% of its weight spread on the far half of the atoms, so shallow, hydrogen-like levels are missing, and such a donor or acceptor shows as charged across the gap. Nor is one in which the host breaks down at an extreme charge, by joining its anions with more holes than the parts bring or by further atoms leaving their sites, though most that have a milder charge's shape do count, as do most pairs with v_O at +2. Such states weren't searched in full. A state's energy is its cell's less the perfect cell's, with its electrons exchanged at the valence band's top and no reservoir for its atoms. Its nearest atoms are in Å from its middle. An atom's moment is the spin in its share of the cell, which can be a neighbour's dangling bond's. A small v is a vacancy.", "notes_with_values_in_HSE06_unless_they_name_another_method": ["Some of these results are doubtful; see the notes after them."], "band_gap_eV": {"HSE06": 2.53, "PBE0": 3.21, "r2SCAN": 1.24}, "binding_energies": {"at_fixed_charge": [{"reaction": "N_O(+3) + Na_Zn(-1) + 2 h⁺ → N_O–Na_Zn(+4)", "binding_eV": {"HSE06": 3.14}}, {"reaction": "N_O(+3) + Na_Zn(-1) → N_O–Na_Zn(+2)", "binding_eV": {"HSE06": 1.93, "PBE0": 1.94, "r2SCAN": 1.98, "r2SCAN_in_the_large_cell": 2.04}}, {"reaction": "N_O(0) + Na_Zn(-1) → N_O–Na_Zn(-1)", "binding_eV": {"HSE06": 0.36, "PBE0": 0.37, "r2SCAN": 0.2, "r2SCAN_in_the_large_cell": 0.2}}], "by_fermi_level_in_HSE06": [{"fermi_level": "the valence band's top", "reaction": "N_O(+3) + Na_Zn(-1) → N_O–Na_Zn(+4) + 2 e⁻", "binding_eV": {"HSE06": 3.14}}, {"fermi_level": "mid-gap", "reaction": "N_O(0) + Na_Zn(-1) → N_O–Na_Zn(-1)", "binding_eV": {"HSE06": 0.36}}, {"fermi_level": "the conduction band's bottom", "reaction": "N_O(-1) + Na_Zn(-1) → N_O–Na_Zn(-1) + e⁻", "binding_eV": {"HSE06": -0.78}}], "between_neutral_defects_in_HSE06": {"binding_eV": {"HSE06": 1.17}, "with_their_carriers_in_the_crystal": ["Na_Zn(-1)"]}}, "stable_charges_in_HSE06": [4, 2, -1], "charge_transition_levels": [{"transition": "(+4/+2)", "above_valence_band_eV": {"HSE06": 0.61, "PBE0": 0.97, "r2SCAN": -0.42, "r2SCAN_in_the_large_cell": -0.42}, "below_conduction_band_in_HSE06_eV": 1.92}, {"transition": "(+2/-1)", "above_valence_band_eV": {"HSE06": 1.02, "PBE0": 1.38, "r2SCAN": 0.04, "r2SCAN_in_the_large_cell": 0.05}, "below_conduction_band_in_HSE06_eV": 1.52}], "levels_of_metastable_charges_between": [{"transition": "(+4/+3)", "above_valence_band_eV": {"HSE06": 0.72, "r2SCAN": -0.24}, "below_conduction_band_in_HSE06_eV": 1.81}, {"transition": "(+3/+2)", "above_valence_band_eV": {"HSE06": 0.5, "r2SCAN": -0.59}, "below_conduction_band_in_HSE06_eV": 2.04}, {"transition": "(+2/+1)", "above_valence_band_eV": {"HSE06": 1.24, "r2SCAN": 0.37}, "below_conduction_band_in_HSE06_eV": 1.29}, {"transition": "(+1/0)", "above_valence_band_eV": {"HSE06": 0.99, "r2SCAN": -0.51}, "below_conduction_band_in_HSE06_eV": 1.54}, {"transition": "(0/-1)", "above_valence_band_eV": {"HSE06": 0.81, "r2SCAN": 0.25}, "below_conduction_band_in_HSE06_eV": 1.72}], "levels_at_or_just_beyond_an_edge_in_HSE06": [{"transition": "(-1/-2)", "above_valence_band_eV": {"HSE06": 2.83, "PBE0": 3.22, "r2SCAN": 1.9, "r2SCAN_in_the_large_cell": 1.9}, "below_conduction_band_in_HSE06_eV": -0.3, "below_conduction_band_in_PBE0_eV": -0.01}], "parts_alone": {"N_O": {"stable_charges_in_HSE06": [3, 0, -1], "charge_transition_levels": [{"transition": "(+3/0)", "above_valence_band_eV": {"HSE06": 0.49, "PBE0": 0.86, "r2SCAN": -0.55, "r2SCAN_in_the_large_cell": -0.56}, "below_conduction_band_in_HSE06_eV": 2.04}, {"transition": "(0/-1)", "above_valence_band_eV": {"HSE06": 1.39, "PBE0": 1.76, "r2SCAN": 0.65, "r2SCAN_in_the_large_cell": 0.64}, "below_conduction_band_in_HSE06_eV": 1.14}], "levels_of_metastable_charges_between": [{"transition": "(+3/+2)", "above_valence_band_eV": {"HSE06": 0.79, "PBE0": 1.16}, "below_conduction_band_in_HSE06_eV": 1.74}, {"transition": "(+2/+1)", "above_valence_band_eV": {"HSE06": 0.33, "PBE0": 0.7}, "below_conduction_band_in_HSE06_eV": 2.2}, {"transition": "(+1/0)", "above_valence_band_eV": {"HSE06": 0.35, "PBE0": 0.72, "r2SCAN": -0.1, "r2SCAN_in_the_large_cell": -0.1}, "below_conduction_band_in_HSE06_eV": 2.18}]}, "Na_Zn": {"stable_charges_in_HSE06": [-1], "charge_transition_levels": []}}, "states": [{"method": "HSE06", "charge": 6, "stable_for_fermi_levels_eV": null, "net_spin_μB": 0, "structure": "One O lies between the sites, with 1 N at 1.23 Å, 2 O at 2.14 to 2.16 Å, 1 Na at 2.26 Å and 1 Zn at 2.56 Å. One O lies between the sites, with 1 N at 1.23 Å, 2 O at 2.14 to 2.16 Å, 1 Na at 2.27 Å and 1 Zn at 2.52 Å. One N lies 0.75 Å from a 4-fold site of Zn, with 3 O at 1.23 to 1.26 Å and 1 Na at 2.54 Å. One Na lies between the sites, with 5 O at 2.26 to 2.56 Å, 1 N at 2.54 Å and 3 Zn at 2.65 to 2.90 Å. A 4-fold site of O is empty, 1.09 Å from the O, 2.85 Å from the O and 2.22 Å from the N. A 4-fold site of O is empty, 2.83 Å from the O, 1.05 Å from the O and 2.20 Å from the N. A 4-fold site of O is empty, 2.60 Å from the O, 2.64 Å from the O and 2.54 Å from the N.", "energy_eV": {"HSE06": 2018.039}, "of_which_Kumagai_Oba_correction_eV": 5.773}, {"method": "HSE06", "charge": 4, "stable_for_fermi_levels_eV": [0.0, 0.61], "net_spin_μB": 0, "structure": "One N lies between the sites, with 2 O at 1.23 to 1.25 Å, 1 Zn at 2.20 Å and 1 Na at 2.67 Å. One Na lies between the sites, with 5 O at 2.18 to 2.58 Å, 1 N at 2.67 Å and 2 Zn at 2.68 to 2.79 Å. A 4-fold site of Zn is empty, 1.40 Å from the N and 1.31 Å from the Na. A 4-fold site of O is empty, 3.09 Å from the N and 1.63 Å from the Na. The two empty sites are 1.97 Å apart. Those two atoms are 2.67 Å apart. Of the host's other atoms, these have drawn apart: O–Zn from 1.97 to 3.07 Å, O–Zn from 1.98 to 2.72 Å, Zn–O from 1.98 to 2.58 Å and Zn–O from 1.97 to 3.44 Å.", "energy_eV": {"HSE06": 2016.603}, "of_which_Kumagai_Oba_correction_eV": 2.493, "nearest_atoms": ["N -1.69 0.21 -0.30", "Na 0.84 0.47 0.50", "O -1.05 -0.84 -0.43", "O -1.05 1.26 -0.44", "O -0.33 0.14 2.31", "Zn -3.80 0.30 0.30", "Zn 1.25 -3.11 0.34", "O 2.81 0.12 2.13", "Zn 1.25 -0.84 -2.99", "O 2.76 1.93 -0.41", "Zn 3.52 0.37 0.39"]}, {"method": "HSE06", "charge": 3, "stable_for_fermi_levels_eV": null, "net_spin_μB": 1, "structure": "One N lies between the sites, with 2 O at 1.33 to 1.35 Å, 1 Zn at 2.05 Å and 1 Na at 2.55 Å. One Na lies between the sites, with 4 O at 2.17 to 2.80 Å and 1 N at 2.55 Å. A 4-fold site of Zn is empty, 1.51 Å from the N and 1.06 Å from the Na. A 4-fold site of O is empty, 3.20 Å from the N and 1.46 Å from the Na. The two empty sites are 1.97 Å apart. Those two atoms are 2.55 Å apart. Of the host's other atoms, these have drawn apart: O–Zn from 1.97 to 2.99 Å and Zn–O from 1.97 to 3.30 Å. Its largest moments, in μB, are 0.63 on N, 0.18 on O and 0.14 on O.", "energy_eV": {"HSE06": 2017.323}, "of_which_Kumagai_Oba_correction_eV": 1.399}, {"method": "HSE06", "charge": 2, "stable_for_fermi_levels_eV": [0.61, 1.02], "net_spin_μB": 2, "structure": "One N lies 0.40 Å from a 4-fold site of O, with 1 O at 1.24 Å, 2 Zn at 2.08 to 2.10 Å and 1 Na at 2.77 Å. One Na lies 0.74 Å from a 4-fold site of Zn, with 3 O at 2.12 to 2.21 Å and 1 N at 2.77 Å. A 4-fold site of O is empty, 3.37 Å from the N and 1.65 Å from the Na. Those two atoms are 2.77 Å apart. Of the host's other atoms, these have drawn apart: Zn–O from 1.98 to 2.77 Å and Zn–O from 1.97 to 2.99 Å. Its largest moments, in μB, are 1.15 on N and 0.61 on O.", "energy_eV": {"HSE06": 2017.819}, "of_which_Kumagai_Oba_correction_eV": 0.608, "nearest_atoms": ["N 0.80 1.76 -0.43", "Na 0.32 -0.76 0.60", "O -0.23 1.31 0.08", "Zn 2.31 2.82 0.53", "Zn 0.56 1.83 -2.52", "O 2.24 -1.12 -0.24", "O 0.48 -0.09 2.64", "Zn -3.16 0.20 0.62", "Zn -1.15 -3.41 0.60", "Zn -1.11 -0.99 -2.76"], "next_state_found": {"method": "HSE06", "higher_by_eV": {"HSE06": 0.06}, "net_spin_μB": 2, "structure": "One O lies between the sites, with 1 N at 1.24 Å, 4 Zn at 2.34 to 3.02 Å, 1 Na at 2.45 Å and 2 O at 2.79 to 2.92 Å. One N lies between the sites, with 1 O at 1.24 Å, 2 Zn at 2.20 to 2.22 Å and 1 Na at 2.25 Å. One Na lies between the sites, with 3 O at 2.11 to 2.45 Å, 1 N at 2.25 Å and 1 Zn at 2.67 Å. A 4-fold site of Zn is empty, 1.53 Å from the O, 1.76 Å from the N and 1.01 Å from the Na. A 4-fold site of O is empty, 1.11 Å from the O, 2.35 Å from the N and 2.98 Å from the Na. A 4-fold site of O is empty, 2.18 Å from the O, 1.06 Å from the N and 1.94 Å from the Na. Its largest moments, in μB, are 1.13 on N and 0.60 on O."}}, {"method": "HSE06", "charge": 1, "stable_for_fermi_levels_eV": null, "net_spin_μB": 1, "structure": "One O lies between the sites, with 1 N at 1.37 Å, 2 Zn at 2.09 to 2.11 Å and 1 Na at 2.16 Å. One Na lies 0.48 Å from a 4-fold site of Zn, with 3 O at 2.09 to 2.16 Å and 1 N at 2.29 Å. One N lies between the sites, with 1 O at 1.37 Å, 2 Zn at 2.00 Å and 1 Na at 2.29 Å. A 4-fold site of O is empty, 2.31 Å from the O, 2.38 Å from the Na and 1.03 Å from the N. A 4-fold site of O is empty, 1.12 Å from the O, 2.15 Å from the Na and 2.41 Å from the N. The two empty sites are 3.24 Å apart. Its largest moments, in μB, are 0.68 on N and 0.22 on O.", "energy_eV": {"HSE06": 2019.06}, "of_which_Kumagai_Oba_correction_eV": 0.14}, {"method": "HSE06", "charge": 0, "stable_for_fermi_levels_eV": null, "net_spin_μB": 2, "structure": "One N lies 0.36 Å from a 4-fold site of O, with 3 Zn at 1.98 to 2.12 Å and 1 Na at 2.37 Å. One Na lies on a 4-fold site of Zn, with 3 O at 2.14 to 2.17 Å and 1 N at 2.37 Å. Those two atoms are 2.37 Å apart. Its largest moments, in μB, are 1.53 on N.", "energy_eV": {"HSE06": 2020.052}, "of_which_Kumagai_Oba_correction_eV": 0}, {"method": "HSE06", "charge": -1, "stable_for_fermi_levels_eV": [1.02, 2.53], "net_spin_μB": 1, "structure": "One N lies on a 4-fold site of O, with 3 Zn at 1.93 Å and 1 Na at 2.30 Å. One Na lies on a 4-fold site of Zn, with 3 O at 2.16 to 2.17 Å and 1 N at 2.30 Å. Those two atoms are 2.30 Å apart. Its largest moments, in μB, are 0.84 on N.", "energy_eV": {"HSE06": 2020.865}, "of_which_Kumagai_Oba_correction_eV": 0.212, "nearest_atoms": ["N 0.00 0.00 1.15", "Na 0.00 0.00 -1.15", "Zn 1.65 0.95 1.48", "Zn -1.65 0.95 1.48", "Zn 0.00 -1.90 1.48", "O -1.79 1.04 -1.80", "O 1.78 1.04 -1.80", "O 0.00 -2.06 -1.80"]}, {"method": "HSE06", "charge": -2, "stable_for_fermi_levels_eV": null, "net_spin_μB": 0, "structure": "One N lies 0.50 Å from a 4-fold site of O, with 4 Zn at 1.89 to 2.25 Å and 1 Na at 2.33 Å. One Na lies on a 4-fold site of Zn, with 3 O at 2.20 to 2.21 Å and 1 N at 2.33 Å. Those two atoms are 2.33 Å apart.", "energy_eV": {"HSE06": 2023.7}, "of_which_Kumagai_Oba_correction_eV": 0.767}], "search": {"charges_tried": [-4, -3, -2, -1, 0, 1, 2, 3, 4, 5, 6], "r2SCAN_relaxations_in_the_small_cell": 592, "r2SCAN_relaxations_in_the_main_cell": 67, "HSE06_relaxations": 31}, "host_crystal": {"lattice": "relaxed in r²SCAN", "primitive_cell_Å": ["3.2351 0.0000 0.0000", "-1.6176 2.8017 0.0000", "0.0000 0.0000 5.2112"], "atoms_Å": ["Zn 0.0000 1.8678 5.2096", "Zn 1.6176 0.9339 2.6040", "O 0.0000 1.8678 1.9767", "O 1.6176 0.9339 4.5823"], "static_permittivity_in_r2SCAN_xx_yy_zz": [8.8, 8.8, 9.7], "supercells": {"small": {"atoms": 72, "nearest_image_Å": 10}, "main": {"atoms": 140, "nearest_image_Å": 12.4, "matrix": [[2, 4, -1], [1, -3, -1], [-4, -3, -1]], "k_point": [0.23, -0.23, 0.25]}, "large": {"atoms": 280, "nearest_image_Å": 16}}}, "notes_on_the_results": {"notes_with_values_in_HSE06_unless_they_name_another_method": ["N_O–Na_Zn(+4) fits a point charge poorly, so its correction may be off by 0.2 eV, by a rough estimate.", "N_O(+3) has more of the host's atoms off their sites than at -1, so its further carriers may be held by the rearranged host as much as by the defect.", "Na_Zn(+1) has a state whose carrier is too diffuse for this cell (37% of it is on the far half of the atoms), which isn't counted. As the cell gives it, it would be stable by up to 0.08 eV, so a level near that band may be missing.", "Na_Zn(0) has a state whose carrier is too diffuse for this cell (36% of it is on the far half of the atoms), which isn't counted. As the cell gives it, it would be stable by up to 0.20 eV, so a level near that band may be missing.", "HSE06 localised no hole on Na_Zn, so a deep level is probably missing. Published DFT with a correction for holes (Lany and Zunger, 2009, arXiv:0905.0018) puts the hole on one O, and (0/-1) at 0.79 eV above the valence band. If so, bindings between neutral defects or at a Fermi level under that one may be off by up to that much."]}, "run_times": ["search of many r²SCAN relaxations, four at a time, in the small cell, 13 runs (72 atoms): 329 to 1,734 s each on 16 vCPUs (AMD EPYC).", "r²SCAN relaxation, in the main cell, 75 runs: 40 to 324 s each on 8 vCPUs (AMD EPYC, Intel Xeon).", "HSE06 band edges, in the primitive cell (4 atoms): 8 s on 32 vCPUs (AMD EPYC).", "r²SCAN band edges, in the primitive cell, 2 runs (4 atoms): 5 to 10 s each on 32 vCPUs (AMD EPYC).", "HSE06 relaxation, in the main cell, 32 runs: 5 to 32 s each on one H100.", "r²SCAN relaxation, in the large cell: 57 s on 32 vCPUs (AMD EPYC).", "r²SCAN relaxation, in the large cell, 4 runs: 6 to 8 s each on one H100.", "PBE0 relaxation, in the main cell, 5 runs: 5 to 8 s each on one H100.", "PBE0 band edges, in the primitive cell (4 atoms): 7 s on 32 vCPUs (AMD EPYC)."]}